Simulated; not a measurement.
{"formula": "LaPdAu4", "space_group": "P-6m2", "property": "Bader charges", "method": {"name": "r²SCAN, with Bader's analysis of the density", "program": "our DFT code", "known_error": "In our tests on over 100 crystals, our DFT code's and VASP's mean charges of an element differed by 0.01 e in the median, and by about 0.3 e at most, in perchlorates, where our DFT code's match a calculation with all the electrons."}, "notes": ["Sites are numbered by element in the order of the structure's list, and are given only where an element's atoms differ by 0.05 e or more.", "A Bader charge is not an oxidation state: in a salt it's usually smaller, and in an alloy it also counts how the atoms share the space.", "Our own script averages the atoms' charges, and gives any maximum of the density on a bond between two like atoms of a non-metal or metalloid to those atoms.", "Electrons between the atoms, as in an electride, count as an atom's unless the density has a maximum there.", "The values leave out spin–orbit coupling."], "structure": {"cell": {"a": 5.529, "c": 4.638}, "sites": [["La", "1a", 0, 0, 0], ["Pd", "1c", "1/3", "2/3", 0], ["Au", "1e", "2/3", "1/3", 0], ["Au", "3k", 0.4989, 0.5011, 0.5]], "relaxed_in": "r²SCAN", "starting_structure": "a calculated one, made by putting other elements into a structure from the Materials Project or the Crystallography Open Database and relaxing it with the learned potential PET-OMat"}, "values": {"mean_charges_e": {"La": 1.76, "Pd": -0.29, "Au": -0.37}, "charges_of_unlike_sites_e": {"Au1": -0.43, "Au2": -0.35}, "mean_basin_volumes_Å3": {"La": 22.2, "Pd": 18.0, "Au": 20.7}}, "ground_state": {"method": "r²SCAN", "program": "our DFT code", "energy_above_hull_meV_per_atom": 60, "magnetic_order": "none"}, "run_times": {"this_property": ["Our DFT code, r²SCAN single point with Bader charges (6 atoms, 891 k-points): 20 s on 4 vCPUs (AMD EPYC)."]}}